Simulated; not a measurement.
{"formula": "CdSiAsP", "space_group": "Cc", "property": "point defect", "of": {"defect": "Nb on Si's site"}, "method": {"name": "HSE06 supercell at one k-point, with the atoms held where r²SCAN left them after a search in PBEsol, and corrected for its size", "program": "VASP 6.6.1, with our DFT code for the band gap and the permittivities, and pydefect 0.10.1 for the correction"}, "notes": ["Charges from +1 to −3 were calculated, in a supercell of 48 atoms whose images lie 10.6 Å apart. There, at one mean-value k-point, away from Γ, VASP relaxed 18 defect structures with PBEsol, and then, with r²SCAN, the best at each charge that the defect held. A relaxation stops, often at its first step in the second functional, once it is predicted to gain under 4 meV more in the first or 8 meV in the second, and that gain is counted. One that runs out of steps may have up to 50 meV left. The size correction (after Kumagai and Oba) uses a static permittivity of 12.5 to 13.2 by axis.", "VASP then ran HSE06 on four of the defect's structures and on the perfect cell, with the atoms held. Those are the states that were stable in r²SCAN or might become so, with any other spin that lay lowest in PBEsol but that neither of the two could hold, and the hybrid hasn't tested any other charge. The valence-band top is the perfect cell's highest level, moved by r²SCAN's step from its k-point to the true top, and the gap of 1.8 eV is HSE06's by our DFT code.", "Where Nb has a partly filled d or f shell, its levels are less sure, since its structures and spins come from semilocal functionals, and a hybrid too can misplace such a shell.", "Each charge's spin was chosen at a k-point that splits degenerate levels, and in PBEsol unless another came close there, so a higher one may be the true one. Only the nearest neighbours are listed, so longer bonds may be left out.", "The remaining notes are on the crystal's structure and ground state.", "The gap in r²SCAN is typically 20 to 30% too narrow, by our tests."], "values": {"host_band_gap_eV": 1.82, "stable_charges": [1, 0, -1], "transition_levels": [{"charges": "+1/0", "above_valence_band_eV": 0.48, "below_conduction_band_eV": 1.34}, {"charges": "0/-1", "above_valence_band_eV": 1.32, "below_conduction_band_eV": 0.5}]}, "structure": {"cell": {"a": 8.217, "b": 8.213, "c": 6.694, "beta": 127.05}, "sites": [["Cd", "4a", 0, 0.1332, 0], ["Si", "4a", 0.0128, 0.38, 0.5], ["As", "4a", 0.1545, 0.1443, 0.7493], ["P", "4a", 0.1121, 0.3991, 0.251]], "relaxed_in": "r²SCAN", "starting_structure": "a calculated one from the Open Quantum Materials Database"}, "ground_state": {"method": "r²SCAN", "program": "our DFT code", "energy_above_hull_meV_per_atom": 3, "magnetic_order": "none"}, "notes_on_the_results": {"notes": ["As the Fermi level rises through the gap, the defect's charge goes from +1 to 0, then −1. (+1/0) lies 0.48 eV above the valence-band top and 1.34 eV below the conduction-band bottom. (0/−1) lies 1.32 eV above the valence-band top and 0.50 eV below the conduction-band bottom.", "Counting from the valence-band top, the study from r²SCAN's energies, in the same gap, has (+1/0) at 0.59 eV; (0/−1) at 1.33 eV.", "At a charge of +1, it has 2 P at 2.41 Å and 2 As at 2.47 Å, where Si had 2 P at 2.26 Å and 2 As at 2.36 Å. At a charge of 0, with one unpaired electron and 84% of the atoms' spin on one Nb, it has 2 P at 2.42 Å and 2 As at 2.50 Å, where Si had 2 P at 2.26 Å and 2 As at 2.36 Å. At a charge of −1, with two unpaired electrons and 85% of the atoms' spin on one Nb, it has 2 P at 2.44 Å and 2 As at 2.53 Å, where Si had 2 P at 2.26 Å and 2 As at 2.36 Å."], "on_the_method": {"known_error": "Twenty donors' levels were 0.13 eV from measured ones on average, but the eight deeper than 0.1 eV were 0.3 off and the worst 1.2."}}, "run_times": {"this_property": ["Our DFT code, r²SCAN single point (8 atoms, 60 k-points): 10 s on 4 vCPUs (AMD EPYC).", "Our DFT code, HSE06 single point with band energies (8 atoms, 80 k-points, bands at 4 k-points): 86 s on 16 vCPUs (AMD EPYC).", "Our DFT code, r²SCAN single point with band energies (8 atoms, 5×5×5 k-mesh, bands at 4 k-points): 13 s on 4 vCPUs (AMD EPYC).", "Our DFT code, r²SCAN DFPT Γ-point phonons, permittivity and Born charges with their ground state (8 atoms, 128 k-points, further k-points of its own for the field's response): 90 s on 16 vCPUs (AMD EPYC).", "pydefect, finite-size charge corrections, 23 runs: 2 to 3 s each on 4 vCPUs (AMD EPYC), summing to 50 s.", "Its runs, timed or not, include those on the perfect crystal, and the semilocal search for the defect's structures."]}}